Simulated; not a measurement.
{"formula": "MgMn2(PO4)2", "space_group": "C2", "property": "band gap", "method": {"name": "HSE06, without phonons or spin–orbit coupling", "program": "dft"}, "notes": ["The least direct gap is taken within one spin.", "Excitations within a partly filled d shell can absorb light far below this gap.", "Coordinates of k are in the reciprocal axes of the conventional cell.", "The remaining notes are on the crystal's structure and ground state.", "r²SCAN+U can choose the wrong magnetic order, or give one to a crystal that really has none."], "caution": "The crystal's structure or ground state is in some doubt; see the notes after the results.", "values": {"band_gap_eV": 4.18, "gap_type": "between opposite spins", "valence_top_at": "zone-boundary point k = (0, 1, 0.5)", "conduction_bottom_at": "Γ", "least_direct_gap_eV": 5.04, "least_direct_gap_at": "Γ", "sizes_of_the_largest_moments_within_atomic_spheres_μB": {"Mn": 4.28}}, "structure": {"cell": {"a": 5.705, "b": 9.326, "c": 6.318, "beta": 116.5}, "sites": [["Mg", "2a", 0, 0, 0], ["Mn", "2a", 0, 0.3739, 0], ["Mn", "2b", 0, 0.644, 0.5], ["P", "2a", 0, 0.703, 0], ["P", "2b", 0, 0.9568, 0.5], ["O", "4c", 0.0958, 0.5965, 0.8635], ["O", "4c", 0.0985, 0.049, 0.3537], ["O", "4c", 0.2105, 0.8528, 0.6684], ["O", "4c", 0.2269, 0.8047, 0.1435]], "relaxed_in": "r²SCAN+U (U = 1.7 eV on Mn)", "starting_structure": "a calculated one from the Materials Project"}, "ground_state": {"method": "r²SCAN+U", "program": "dft", "energy_above_hull_meV_per_atom": 78, "band_gap_eV": 3.19, "magnetic_order": "ferrimagnetic"}, "notes_on_the_results": {"notes": ["The valence top is in the spin of the positive moments, and the conduction bottom in the other.", "The remaining notes are on the crystal's structure and ground state.", "Another structure of this formula, one from the Materials Project in space group P-1, lies 45 meV per atom below the crystal.", "In rougher runs, whose k-points may differ, another magnetic order lies only 2.6 meV per Mn above the one that is given, and has a gap in r²SCAN+U that is about 0.3 eV wider."], "on_the_method": {"known_error": "We have no test on such salts of divalent manganese, and in our tests on ten ionic halides without moments, to which it gave 4 to 6 eV, HSE06 was 1.1 to 2.6 eV narrower than the measured band gap."}}, "run_times": {"this_property": ["HSE06 single point with band energies (13 atoms, 36 k-points, bands at 2 k-points, spin-polarised): 22 s on 16 vCPUs (Intel Xeon)."]}}